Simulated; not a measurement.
{"property": "adsorption energy", "adsorbate": "HfI4", "adsorbate_name": "hafnium tetraiodide", "adsorbate_formula": "HfI4", "surface": "bare α-MoO₃(010)", "series": ["Adsorption of compounds of Hf on bare α-MoO₃(010), changing the ligands", "Adsorption of HfI4 on bare oxides, changing the oxide"], "definition": "The energy of the slab with one adsorbate, less those of the relaxed clean slab and the free adsorbate, so that a negative one means binding. It has no zero-point, thermal or spin–orbit term.", "method": "Plane-wave PAW DFT, with a dipole correction and Gaussian smearing of 0.01 eV, extrapolated to none. r²SCAN+rVV10 relaxed the slabs at a cutoff of 570 eV with a shifted 2×2 mesh. rev-vdW-DF2, RPBE-D3 and HSE06-D3 are self-consistent single points on those structures, at 510 eV. D3 is the dftd3 library's, with zero damping for RPBE and Becke–Johnson damping for HSE06. The free adsorbate is in a box, at Γ. The DFT code's cutoffs are the middle of a smooth edge, and its single points have its search for lower electronic states. The slab's runs have no spin, and that with the adsorbate was tested for a magnetic state. This state may have a partly filled band, so it and the clean slab also had single points with a shifted 4×4 mesh. Those move its energy in r²SCAN+rVV10 only by 0.00 eV, and the first mesh's values are kept.", "slab": "The slab was cut from the bulk crystal, with one double layer of octahedra, of which the lower Mo and two in three of their O are held. Its cell has 54 O and 18 Mo, and one adsorbate on one side, which is 0.77 per nm².", "search": "The learned potential PET-MAD with D3 and another learned potential proposed poses from 208 starts and 48 further moves. DFT took a few steps in 13 trials, and went on to relax 5. The search was for the whole molecule, and didn't look for its reactions, whose products may lie much lower. Starts were put in contact, so a barrier may lie between the gas and a structure here.", "known_errors": "Against 25 measured energies of small molecules on bare MgO, TiO₂ and ZnO, r²SCAN+rVV10 passed our check. It missed them by 0.12 eV on average (20% of their mean), always binding too strongly, and changes between like cases by 0.08 eV (23%). The other methods' errors in the energies were 9% in rev-vdW-DF2, 17% in RPBE-D3, 24% in HSE06-D3 and 19% in ωB97M-V. None of those adsorbates had Hf or I, so this case counts as unchecked. In 76 adsorptions of molecules on silicon and, less often, its oxide and nitride, mostly weak ones, the mean differences from our values corrected to CCSD(T) were 8% (0.05 eV) for r²SCAN+rVV10, 10% for rev-vdW-DF2, 12% for ωB97M-V, 15% for RPBE-D3 and 17% for HSE06-D3. In 70 random cases, two searches that were at least as thorough as this one differed by over 0.05 eV in five (by up to 1.2 eV, or about 50%), and in a sixth only one of them found a minimum with the molecule whole. So a lower structure is missed in a few per cent or more. In 25 cases, 1.3 to 2 times the area moved the energy by 0.02 eV on average (1%), and 0.19 at most. In 27 cases on nine crystalline faces, a slab half as thick again moved it by 0.01 eV on average (1%) and 0.08 at most, but on rutile TiO₂(110) the thickness moved it by up to 0.3 eV (12%).", "notes": ["The face's indices are those of the setting Pbnm. The slab is one sheet, which is too thin for a step that removes Mo."], "doubts": ["Some of these results are doubtful; see the notes after them."], "adsorption_energy_eV": {"r²SCAN+rVV10": -0.62, "rev-vdW-DF2": -0.44, "RPBE-D3": -0.42, "HSE06-D3": -0.79}, "agreement": "The 4 functionals agree on the sign. They span 0.37 eV, or 60% of r²SCAN+rVV10's value.", "lower_product_from_another_start": {"about": "So in r²SCAN+rVV10 the whole adsorbate is at best metastable. The barrier to this wasn't calculated and may be high, and other products may lie lower.", "mesh": "This state may have a partly filled band, so it and the clean slab also had single points with a shifted 4×4 mesh. Those raise its energy in r²SCAN+rVV10 by 0.08 eV (10% of the first value), and give the values here.", "binding": "Its Hf is bonded to 2 O of the surface; 1 of its I is bonded to 1 O of the surface. It has rearranged. Within the adsorbate 1 I–I bond formed.", "energy_from_the_same_zero_eV": {"r²SCAN+rVV10": -0.67, "rev-vdW-DF2": -0.8, "RPBE-D3": -0.2, "HSE06-D3": null}, "why_null": {"HSE06-D3": "It was run only on the first mesh, which is too coarse for this state."}, "the_same_on_the_first_mesh_which_is_too_coarse_eV": {"r²SCAN+rVV10": -0.75, "rev-vdW-DF2": -0.87, "RPBE-D3": -0.27, "HSE06-D3": -0.54}}, "log10_of_the_desorption_rate_per_s": {"about": "Only an estimate, which takes the binding energy for the barrier. Its prefactor of 1e16 per second is assumed, and could be off by two or three powers of ten. Each 0.1 eV of error in the energy is about another, and r²SCAN+rVV10 mostly binds too strongly, so the true rate is probably higher, and may lie outside the range. A reaction may come first.", "150 °C": {"r²SCAN+rVV10": 9, "range_over_the_functionals": [7, 11]}, "300 °C": {"r²SCAN+rVV10": 11, "range_over_the_functionals": [9, 12]}}, "in_r²SCAN+rVV10": {"geometry": {"about": "A bond here is a distance within 0.4 Å of the sum of two covalent radii, or 0.3 Å with H.", "binding": "Its Hf is bonded to 1 O of the surface.", "bonds_to_the_surface": {"adsorbate Hf (which had bonds to 4 I) to surface O (which had bonds to 1 Mo)": {"ang": [2.23], "bond_index_ICOBI": [0.38]}}, "height_of_its_lowest_I_over_the_outermost_O_ang": 1.82, "its_most_changed_bonds_free_and_adsorbed_ang": {"Hf–I": [[2.661, 2.743], [2.661, 2.743], [2.661, 2.688], [2.661, 2.659]]}, "largest_move_in_the_slab_but_for_H_ang": {"O": 0.21}, "shortest_distance_to_its_periodic_images_ang": 6.83}, "parts_of_the_energy_eV": {"straining_the_slab": 0.2, "straining_the_adsorbate": 0.57, "joining_the_two_in_those_shapes": -1.39}, "rVV10's_term_within_the_whole_eV": -0.59, "bader_charges_e": {"net_on_the_adsorbate's_atoms": 0.29, "at_its_closest_bonds_before_and_after": {"adsorbate Hf (which had bonds to 4 I)": [2.0, 2.11], "surface O (which had bonds to 1 Mo)": [-0.7, -0.95]}}, "dipole_of_the_free_adsorbate_debye": 0.01, "shift_of_the_vacuum_level_on_adsorption_eV": 0.3, "vibrations": {"about": "Harmonic and unscaled. The slab is fixed but for atoms bonded to the adsorbate (unless 6.5 or more times as heavy as their partner), so some modes are partly the slab's. The zero-point change is with all of it fixed. The adsorbed list has only modes with over 12% of their kinetic energy on the adsorbate, so it may lack the Hf–O stretching against the surface, in which mostly the slab's lighter atom moves. Modes against the surface are rough, and those under 100 cm⁻¹ aren't listed.", "free_per_cm": [218, 217, 217, 166], "adsorbed_per_cm": [208, 192, 189, 151], "change_of_zero_point_energy_on_adsorption_eV": 0.01}, "other_relaxed_structures_on_the_first_mesh": [{"binding": "No atom of it is within bonding distance of the surface, and it has no ordinary hydrogen bond.", "energy_from_the_same_zero_eV": -0.49}], "structure": {"about": "In Å, from the slab's nearest atom, with z along the outward normal.", "cell_ang": [[11.036, 0.0, 0.0], [0.0, 11.71, 0.0], [0.0, 0.0, 27.0]], "adsorbate": ["Hf -0.27 -0.27 2.20", "I -2.17 -2.13 2.19", "I 0.22 0.19 4.80", "I 2.06 -1.65 1.76", "I -1.56 2.11 1.77"], "nearest_atoms_of_the_slab": ["O 0.00 0.00 0.00", "O 3.93 0.21 -0.06", "O 0.21 4.12 -0.07", "O -3.66 -3.91 -0.09", "O 3.81 -3.89 -0.07", "O -3.67 4.05 -0.06", "O -3.71 0.08 -0.06", "O 0.06 -3.92 -0.07", "Mo 0.07 0.22 -1.71", "O 0.09 1.95 -1.84"]}}, "orbital_levels_from_the_vacuum_eV": {"about": "A thin slab's edges differ from a thick crystal's, and may be those of either face. An empty level within 1.2 eV of the vacuum is left out.", "r²SCAN+rVV10": {"clean_slab_over_the_whole_zone": {"highest_filled": -8.9, "lowest_empty": -6.58}, "free_adsorbate": {"highest_filled": -7.1, "lowest_empty": -3.16}, "clean_slab_on_the_mesh": {"highest_filled": -9.01, "lowest_empty": -6.4}, "with_the_adsorbate_on_the_mesh": {"highest_filled": -6.86, "lowest_empty": -6.69, "shares_of_those_on_the_adsorbate": [0.93, 0.0]}}, "HSE06": {"clean_slab_over_the_whole_zone": {"highest_filled": -9.62, "lowest_empty": -6.35}, "free_adsorbate": {"highest_filled": -7.51, "lowest_empty": -2.93}, "clean_slab_on_the_mesh": {"highest_filled": -9.74, "lowest_empty": -6.15}, "with_the_adsorbate_on_the_mesh": {"highest_filled": -7.23, "lowest_empty": -6.6, "shares_of_those_on_the_adsorbate": [0.95, 0.0]}}}, "notes_on_the_results": {"doubts": ["With the adsorbate the slab has little or no gap in r²SCAN+rVV10, so the energy may depend more than usual on the cell, the mesh and the functional.", "In the product from another start the highest filled level lies on the slab, and in HSE06 is 2.9 eV above that of the clean one, when both are counted from the vacuum on the slab's far side. That is close to the clean one's gap on the relaxations' mesh (3.6 eV), given that a transfer of charge also shifts the bands. So electrons have probably gone into the slab's conduction band. That energy may then depend more than usual on the coverage and the functional, and a self-trapped state, which could be lower, wasn't searched for."]}, "runs_below": "They are those on the slab with its adsorbate, and any that ran out of memory. The references' had like inputs, and are left out with their warnings. The first steps were stopped after six on purpose, which the DFT code can call a failure.", "run_times": ["relaxations with a learned potential, and not DFT (77 atoms): 28 s on one shared H100.", "search for poses with the learned potential PET-MAD-S 1.6.0 and D3 (77 atoms): 1,000 s on 16 vCPUs (AMD EPYC).", "r²SCAN+rVV10 first steps from several poses in the DFT code, 4 runs (77 atoms): 426 to 878 s each on 8 vCPUs (AMD EPYC, Intel Xeon).", "r²SCAN+rVV10 relaxation, 4 runs (77 atoms): 89 to 342 s each on 8 vCPUs (AMD EPYC, Intel Xeon).", "r²SCAN+rVV10 forces at displaced structures, for vibrations, in the DFT code (77 atoms): 4,178 s on 8 vCPUs (Intel Xeon).", "r²SCAN+rVV10 single point, 4 runs (77 atoms): 653 to 1,169 s each on 8 vCPUs (AMD EPYC, Intel Xeon).", "rev-vdW-DF2 and RPBE single points, 2 runs (77 atoms): 64 to 70 s each on 8 vCPUs (AMD EPYC).", "run in the DFT code that needed more memory, 3 runs: 537 to 1,747 s each on 8 vCPUs (AMD EPYC, Intel Xeon).", "HSE06 single point, 2 runs (77 atoms): 569 to 1,226 s each on 16 vCPUs (AMD EPYC, Intel Xeon).", "ωB97M-V single point (77 atoms): 3,420 s on 16 vCPUs (AMD EPYC).", "r²SCAN+rVV10 single point, 2 runs (77 atoms): 215 to 498 s each on 16 vCPUs (AMD EPYC, Intel Xeon).", "rev-vdW-DF2 single point (77 atoms): 75 s on 16 vCPUs (AMD EPYC).", "RPBE single point (77 atoms): 83 s on 16 vCPUs (Intel Xeon)."]}